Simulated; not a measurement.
{"formula": "La6Ge2AsSe3", "space_group": "C2/m", "property": "orbital make-up of the electronic states", "method": {"name": "r²SCAN+rVV10, with Löwdin's projections of the states", "program": "our DFT code", "known_error": "In our tests on 61 crystals, our DFT code and VASP agreed within 0.05 eV on a centre and 1 point on a share nine times in ten, but another choice of orbitals often changes a share by 10 to 60% of itself, and typically moves a centre by 0.1 eV, or by 0.3 for an early metal's d and 0.7 for a metal's p."}, "notes": ["Our DFT code projects the states on free atoms' orbitals, made orthogonal by Löwdin's method, and our own script averages over energy, so counts and shares are approximate.", "A shell's centre is the mean energy of the middle 80% of its filled states, over all its element's atoms, and its marks are the means around their 10% and 90% points. Its count includes its share of the bonds, so a formally empty shell has one too.", "Energies are from the Fermi level, and states are counted down to −12 eV, or −17 for La 5d, Ge 4s, Ge 4p, As 4s, As 4p and Se 4p. A shell may have gaps between its marks, so its centre is a mean and needn't be a level. Weight in a distant band can pull a mark far out, and the centre too.", "Densities of states are of both spins, and are converged to about 5%, except beside narrow peaks and in dips. Those at the Fermi level are averaged over about 0.1 eV, so beside a steep edge they take in its tail.", "The rest of the states lies in shells that aren't named, such as most elements' outer s, or in no orbital, as between the atoms. Most metals' empty p shells aren't projected on, so their neighbours' counts and shares take in part of that weight.", "The d shell of La is wide enough to take in part of the neighbours' states, so its weight in the filled states and at the Fermi level can be too high.", "The f shell of La is empty in the free atom, so its count is mixed in from other states, and its weight in the filled states and at the Fermi level depends much on the projection.", "These states are calculated without spin–orbit coupling, which would split Se 4p."], "values": {"filled_shells": {"La 5d": {"electrons_per_atom": 1.9, "centre_eV": null, "lower_mark_eV": null, "upper_mark_eV": -0.7}, "La 4f": {"electrons_per_atom": 0.2, "centre_eV": -1.92, "lower_mark_eV": -4.4, "upper_mark_eV": -0.5}, "Ge 4s": {"electrons_per_atom": 1.3, "centre_eV": -7.48, "lower_mark_eV": -7.6, "upper_mark_eV": -6.9}, "Ge 4p": {"electrons_per_atom": 3.0, "centre_eV": -1.18, "lower_mark_eV": -1.9, "upper_mark_eV": -0.8}, "As 4s": {"electrons_per_atom": 1.5, "centre_eV": -10.36, "lower_mark_eV": -10.4, "upper_mark_eV": -10.3}, "As 4p": {"electrons_per_atom": 3.8, "centre_eV": -2.36, "lower_mark_eV": -3.1, "upper_mark_eV": -2.0}, "Se 4p": {"electrons_per_atom": 4.5, "centre_eV": -3.89, "lower_mark_eV": -4.4, "upper_mark_eV": -3.1}}, "states_at_the_fermi_level_per_eV_per_atom": 0.21, "mean_states_per_eV_per_atom_in_ranges_from_the_fermi_level": {"−1.5 to 0 eV": 0.63, "−0.3 to 0 eV": 0.19, "0 to 0.3 eV": 0.3, "0 to 1.5 eV": 0.58}, "shares_at_the_fermi_level_percent": {"La 5d": 72, "La 4f": 10, "Ge 4p": 9, "Se 4p": 4, "As 4p": 2, "the rest": 3}, "states_at_the_fermi_level_per_eV_per_atom_of_its_element": {"La 5d": 0.31, "La 4f": 0.042, "Ge 4s": 0.001, "Ge 4p": 0.11, "As 4s": 0.001, "As 4p": 0.045, "Se 4p": 0.038}}, "structure": {"cell": {"a": 19.026, "b": 4.369, "c": 8.728, "beta": 103.16}, "sites": [["La", "4i", 0.1652, 0, 0.09], ["La", "4i", 0.169, 0, 0.5777], ["La", "4i", 0.4969, 0, 0.754], ["Ge", "4i", 0.3343, 0, 0.6687], ["As", "2a", 0, 0, 0], ["Se", "2c", 0, 0, 0.5], ["Se", "4i", 0.3343, 0, 0.1662]], "relaxed_in": "r²SCAN+rVV10", "starting_structure": "a calculated one from the Alexandria database"}, "ground_state": {"method": "r²SCAN+rVV10", "program": "our DFT code", "energy_above_hull_meV_per_atom": 0, "magnetic_order": "none"}, "notes_on_the_results": {"notes": ["Part of La 5d lies far down, among the s bands, which pull its lower mark down to −7.8 eV, and can pull its centre too, which comes out at −2.59 eV, so neither is given as a value.", "Within 1.5 eV of the Fermi level the density of states, per eV and atom and averaged over about 0.1 eV, is highest (1.45) at −1.10 eV. It stays above half of that from −1.58 to −0.78 eV, which reaches beyond those 1.5 eV. Within 1.5 eV of the Fermi level it is lowest (0.10) at −0.50 eV."]}, "run_times": {"this_property": ["Our DFT code, r²SCAN+rVV10 single point with density of states (12 atoms, 320 k-points, 2,048-point k-mesh for the density of states): 1.9 min on 16 vCPUs (AMD EPYC)."]}}